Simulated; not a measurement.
{"material": "amorphous Ge₃₃Te₆₇", "family": "selector and phase-change alloys", "design": {"base": "Te", "second": "Ge", "second_percent": 33, "third": null, "third_percent": 0, "fourth": null, "fourth_percent": 0}, "nominal_atomic_percent": {"Ge": 33.0, "Te": 67.0}, "method": "One cell of this glass, which learned potentials quenched from the melt and DFT then relaxed. One cell's values scatter about the glass's. The melts were cooled under a load, which was chosen to bring six trial glasses near their measured densities. So fast a quench leaves more disorder than a real glass has, and the composition may really crystallise or unmix. VASP then calculated the cells in r²SCAN+rVV10 at one k-point, without spin. A cell counts as relaxed if no force is over 0.15 eV/Å. A learned potential proposes how the ions follow a strain or a field, and directions in which it slides are pinned. That can leave one cell's modulus a fifth too high. The moduli are Voigt's averages, an upper bound. Neighbours are counted within 0.4 Å of the sum of their covalent radii but not across four-membered rings, and their means are over the atoms. The mean bond length averages each kind of bond's median. The formation energy is from the elements' crystals and molecules, whose runs had their own cutoff and k-meshes, with no correction. The electrons' responses are plain r²SCAN's. The spectrum is of independent electrons on a finer mesh, with the empty bands raised by HSE06's shift. Tauc's line is fitted where α is 100,000 to 400,000 per cm. The index is at 1550 nm, from that spectrum alone. The index leaves out the defects' absorption, below the Tauc gap or under 0.25 eV in r²SCAN. A nearly gapless cell's index can be a fifth from the others'.", "check_against_measurements": {"summary": "Against measurements on chalcogenide films and glasses, this method's mean error, and its root-mean-square error in a change, were: density 3% low and 4% (32 cases, and 1 with no value); Young's modulus 14% low and 20% (32 cases); index 7% high and 11% (18 cases); dielectric constant κ 4% high and 24% (8 cases, and 2 with no value); Tauc gap 22% low and 29% (27 cases). Over amorphous materials of all sorts, they were 1% high and 2% for 50 bond lengths, and 1% high and 13% for 53 coordination numbers. Between like materials the Tauc gap did no better than predicting no change. There were too few cases to judge dielectric constant κ. No formation energy or thermal conductivity was compared.", "properties": {"density": {"bar": "met", "least_change_taken_as_resolved": "10%"}, "Young's modulus": {"bar": "missed, with an error in a change of 20%, against a bar of 13% and 44% for predicting no change", "least_change_taken_as_resolved": "22%"}, "refractive index": {"bar": "missed, with an error in a change of 11%, against a bar of 3.5% and 22% for predicting no change", "least_change_taken_as_resolved": "13%"}, "mean bond length": {"bar": "missed, with an error in a change of 2.7% among films, against a bar of 2% and 22% for predicting no change", "least_change_taken_as_resolved": "4%"}, "mean coordination number": {"bar": "missed, with an error in a change of 13% (15% among films), against a bar of 10% and 69% for predicting no change", "least_change_taken_as_resolved": "17%"}}, "failed": {"Tauc gap, between like materials": "an error in a change of 29%, against a bar of 9% and 24% for predicting no change"}}, "atoms_in_the_cell": {"Ge": 33, "Te": 67}, "density_g_per_cm3": 5.476, "youngs_modulus_gpa": 24.133, "mean_coordination": 2.74, "mean_bond_length_angstrom": 2.677, "formation_energy_ev_per_atom": 0.049, "refractive_index": 4.412, "tauc_gap_ev": 0.511, "bulk_modulus_gpa": 17.465, "shear_modulus_gpa": 9.503, "hse06_gap_between_levels_at_gamma_ev": 0.357, "failures": ["It gave no response to a field. Its gap in r²SCAN is under 0.25 eV, which is too narrow for a finite field."], "structure_from_the_learned_potential": {"cubic_cell_side_angstrom": 14.86, "positions_angstrom": {"Ge": [[7.165, 0.751, 8.633], [1.617, 13.134, 4.358], [4.04, 10.511, 5.377], [4.25, 5.764, 8.58], [6.262, 3.285, 6.331], [12.905, 11.235, 9.173], [3.207, 9.368, 8.883], [8.115, 5.832, 5.325], [4.848, 11.223, 2.974], [8.408, 1.049, 12.46], [1.366, 9.351, 2.855], [13.344, 14.534, 7.617], [2.545, 12.473, 11.156], [1.911, 1.655, 1.099], [7.373, 4.132, 10.335], [10.651, 0.383, 13.554], [5.782, 0.047, 5.025], [1.72, 0.99, 12.631], [7.872, 12.935, 10.684], [14.566, 14.332, 13.379], [1.879, 3.546, 12.859], [8.478, 12.248, 3.247], [9.32, 7.691, 1.257], [11.27, 12.849, 1.078], [5.304, 2.241, 13.674], [1.444, 5.696, 1.339], [12.941, 7.876, 1.559], [4.532, 7.77, 1.469], [11.464, 6.379, 6.766], [10.379, 9.847, 5.902], [12.603, 2.864, 5.784], [0.998, 1.874, 4.837], [8.051, 4.777, 13.962]], "Te": [[12.942, 11.88, 2.816], [3.229, 4.329, 2.727], [8.363, 3.592, 7.933], [8.673, 10.47, 10.271], [1.073, 11.998, 13.205], [11.978, 12.911, 13.393], [4.774, 11.264, 11.916], [10.363, 11.487, 8.214], [12.013, 6.693, 14.285], [11.231, 1.135, 7.154], [9.556, 14.797, 10.061], [13.465, 8.635, 9.014], [1.77, 4.383, 5.102], [6.233, 13.472, 2.563], [3.512, 7.978, 3.837], [6.05, 6.421, 10.488], [8.02, 7.495, 12.853], [13.57, 1.698, 3.638], [5.88, 2.045, 11.019], [11.157, 4.765, 4.742], [14.59, 6.57, 3.11], [2.522, 11.923, 2.06], [0.907, 0.64, 7.151], [2.876, 0.113, 10.467], [11.323, 9.808, 11.919], [7.415, 1.995, 0.217], [10.548, 0.486, 1.348], [7.241, 13.478, 13.103], [7.832, 10.375, 4.964], [1.351, 10.256, 5.511], [0.058, 4.132, 14.667], [1.705, 11.49, 8.882], [13.366, 8.134, 6.312], [2.908, 0.731, 3.499], [13.655, 2.042, 10.652], [7.807, 13.737, 6.578], [11.066, 8.189, 3.266], [7.378, 7.661, 3.339], [4.116, 4.508, 13.909], [5.326, 5.694, 6.112], [13.718, 10.212, 0.613], [11.991, 4.991, 8.892], [13.153, 12.152, 6.599], [5.888, 13.195, 8.992], [2.773, 3.626, 9.106], [9.92, 13.956, 4.547], [3.704, 0.239, 14.324], [14.186, 3.976, 7.595], [1.314, 5.221, 10.941], [5.803, 9.949, 0.845], [9.229, 11.234, 0.984], [2.085, 7.195, 8.038], [3.798, 13.082, 6.027], [9.558, 3.87, 11.73], [3.644, 8.814, 11.391], [6.206, 5.748, 1.472], [2.414, 7.663, 14.793], [5.387, 9.551, 7.436], [4.586, 1.614, 7.299], [13.757, 8.533, 12.816], [9.196, 7.658, 7.177], [10.277, 7.254, 11.315], [12.533, 2.195, 13.176], [9.936, 4.999, 1.022], [13.562, 14.093, 10.213], [0.02, 14.609, 1.137], [7.138, 2.542, 4.084]]}}, "structure_relaxed_by_dft": {"cubic_cell_side_angstrom": 14.917, "positions_angstrom": {"Ge": [[7.203, 0.664, 8.604], [1.651, 13.268, 4.139], [4.127, 10.586, 5.24], [4.313, 5.77, 8.532], [6.392, 3.346, 6.417], [12.67, 10.945, 10.091], [3.247, 9.435, 8.798], [8.602, 5.253, 5.292], [4.943, 11.247, 2.893], [8.337, 0.885, 12.495], [1.543, 9.377, 2.747], [13.399, 14.655, 7.575], [2.494, 12.484, 11.16], [1.831, 1.796, 1.044], [7.32, 4.156, 10.406], [10.584, 0.418, 13.711], [5.782, 14.909, 5.005], [1.667, 1.089, 12.529], [7.784, 12.829, 10.641], [14.527, 14.553, 13.407], [1.811, 3.67, 12.831], [8.582, 12.137, 3.303], [9.462, 7.373, 1.155], [11.275, 12.99, 1.219], [5.19, 2.217, 13.676], [1.374, 5.808, 1.329], [13.024, 8.175, 1.566], [4.651, 7.702, 1.572], [11.589, 6.6, 6.936], [10.479, 9.819, 5.902], [12.606, 2.919, 5.713], [0.944, 1.9, 4.733], [8.065, 4.678, 14.095]], "Te": [[12.892, 12.044, 3.104], [3.118, 4.495, 2.815], [8.436, 3.474, 8.09], [8.505, 10.423, 9.974], [0.934, 12.194, 13.188], [12.031, 13.08, 13.583], [4.654, 11.236, 12.05], [10.809, 11.587, 8.155], [12.135, 7.07, 14.287], [11.228, 1.123, 7.032], [9.531, 14.703, 10.124], [13.641, 8.483, 9.539], [1.633, 4.391, 5.145], [6.378, 13.433, 2.6], [3.661, 7.997, 3.952], [5.963, 6.424, 10.57], [7.964, 7.482, 13.218], [13.562, 1.716, 3.518], [5.929, 1.919, 11.061], [11.407, 5.091, 4.698], [14.645, 6.792, 3.103], [2.676, 11.994, 1.879], [0.896, 0.656, 7.035], [2.97, 0.063, 10.471], [10.774, 9.944, 11.83], [7.304, 1.895, 0.166], [10.406, 0.57, 1.447], [7.171, 13.443, 13.079], [7.896, 10.246, 4.956], [1.463, 10.364, 5.383], [14.867, 4.46, 14.538], [1.628, 11.475, 8.882], [13.556, 8.304, 6.716], [2.916, 0.83, 3.385], [13.446, 2.231, 10.693], [7.808, 13.694, 6.585], [11.043, 8.285, 3.216], [7.658, 7.02, 3.309], [4.108, 4.567, 13.824], [5.435, 5.708, 6.143], [13.984, 10.576, 0.973], [11.958, 4.932, 8.895], [13.313, 12.205, 6.784], [5.78, 13.255, 9.0], [2.888, 3.628, 9.191], [10.018, 13.886, 4.61], [3.53, 0.255, 14.322], [14.187, 3.881, 7.64], [1.288, 5.275, 10.842], [6.102, 9.78, 1.015], [9.372, 11.225, 0.985], [2.175, 7.233, 7.927], [3.797, 13.206, 5.876], [9.563, 3.934, 11.771], [3.571, 8.811, 11.308], [6.155, 5.498, 1.459], [2.537, 7.758, 0.001], [5.457, 9.765, 7.403], [4.736, 1.623, 7.315], [13.573, 9.066, 12.848], [9.307, 7.771, 7.275], [10.089, 7.006, 11.531], [12.546, 2.172, 13.318], [10.142, 4.751, 0.903], [13.625, 14.365, 10.227], [14.917, 14.693, 1.113], [7.693, 2.799, 4.273]]}}, "run_times": ["melt and quench on a learned NEP in LAMMPS, and an anneal on PET-MAD-S 1.6, 6 runs (100 atoms): 1,046 to 1,295 s each on 4 vCPUs (AMD EPYC).", "r²SCAN+rVV10 relaxation in VASP, 6 runs (100 atoms): 839 to 1,912 s each on 16 vCPUs (AMD EPYC, Intel Xeon).", "r²SCAN response to a field in VASP, with no result, 2 runs: 97 to 9,733 s each on 16 vCPUs (AMD EPYC).", "r²SCAN+rVV10 elastic constants in VASP, 6 runs (100 atoms): 921 to 1,418 s each on 16 vCPUs (AMD EPYC, Intel Xeon).", "HSE06 levels in VASP, 4 runs (100 atoms): 211 to 292 s each on 16 vCPUs (AMD EPYC, Intel Xeon).", "r²SCAN optical spectrum in VASP, 4 runs (100 atoms): 437 to 576 s each on 16 vCPUs (AMD EPYC, Intel Xeon).", "r²SCAN response to a field in VASP, 2 runs (100 atoms): 1,750 to 2,823 s each on 16 vCPUs (AMD EPYC, Intel Xeon).", "r²SCAN+rVV10 force constants in VASP, 2 runs (100 atoms): 495 to 605 s each on 16 vCPUs (AMD EPYC, Intel Xeon)."]}